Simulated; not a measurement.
{"formula": "Mn2NbTe3", "space_group": "P2_1/m", "property": "altermagnetism and spin splitting", "method": {"name": "r²SCAN+rVV10", "program": "dft", "known_error": "Its classing of a given order agreed with a second analysis for all 137 antiferromagnets in our tests, so it is as sure as the calculated order and structure."}, "notes": ["The values leave out spin–orbit coupling.", "The remaining notes are on the crystal's structure and ground state.", "The ground state's band edges weren't searched for again with spin–orbit coupling, so its gap with that may be too wide. The ground state's two gaps alone don't show whether spin–orbit coupling has inverted the bands.", "r²SCAN+rVV10 can choose the wrong magnetic order, or give one to a crystal that really has none."], "caution": "The crystal's structure or ground state is in some doubt; see the notes after the results.", "structure": {"cell": {"a": 7.523, "b": 4.209, "c": 10.45, "beta": 104.65}, "sites": [["Mn", "2e", 0.0641, 0.25, 0.4255], ["Mn", "2e", 0.6113, 0.25, 0.0885], ["Nb", "2e", 0.1567, 0.25, 0.6909], ["Te", "2e", 0.5452, 0.25, 0.8205], ["Te", "2e", 0.7232, 0.25, 0.4803], ["Te", "2e", 0.9777, 0.25, 0.1638]], "relaxed_in": "r²SCAN+rVV10", "starting_structure": "a calculated one from the Alexandria database"}, "values": {"is_altermagnet": false, "largest_spin_moment_within_a_sphere_μB": 4.11}, "ground_state": {"method": "r²SCAN+rVV10", "program": "dft", "energy_above_hull_meV_per_atom": 93, "magnetic_order": "antiferromagnetic"}, "notes_on_the_results": {"notes": ["In the calculated order, spins are opposed in all of the Mn1–Nb pairs at 2.68 Å and in all at 2.77 Å. An element's sites are numbered as they come in the structure. The real crystal's pattern can be another.", "It isn't an altermagnet, since a translation takes one spin's atoms to the other's, which makes the two spins' bands the same at every k-point. None of the orders that were searched is one.", "The remaining notes are on the crystal's structure and ground state.", "Calculated moments can open a gap as narrow as this crystal's in one that is really a metal, as r²SCAN's do in TaSe₂, though a real gap may also be wider."]}}